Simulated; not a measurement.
{"formula": "BiAsSe", "space_group": "C2/m", "property": "band gap", "method": {"name": "HSE06, without phonons or spin–orbit coupling, but for the values that name the coupling", "program": "dft", "known_error": "In our tests HSE06 closed several narrow gaps, of up to 0.3 eV, and an optical one of 0.75 eV. A zero can also be false where the real crystal has a lower symmetry."}, "notes": ["The calculation keeps the crystal's symmetry, so it could miss a gap that needs orbitals or charges to order, or atoms to pair."], "caution": "The crystal's structure or ground state is in some doubt; see the notes after the results.", "structure": {"cell": {"a": 5.765, "b": 5.672, "c": 10.102, "beta": 90.07}, "sites": [["Bi", "4i", 0.2127, 0, 0.2922], ["As", "4i", 0.211, 0, 0.015], ["Se", "4i", 0.2599, 0, 0.6476]], "relaxed_in": "r²SCAN+rVV10", "starting_structure": "a calculated one from the Alexandria database"}, "values": {"band_gap_eV": 0.0, "band_gap_with_spin_orbit_eV": 0.0}, "ground_state": {"method": "r²SCAN+rVV10", "program": "dft", "energy_above_hull_meV_per_atom": 86, "band_gap_eV": 0.0, "band_gap_with_spin_orbit_eV": 0.0, "magnetic_order": "none"}, "notes_on_the_results": {"notes": ["The valence and conduction bands overlap, by at least 0.11 eV.", "When HSE06 is made self-consistent with spin–orbit coupling, any gap is still under 0.05 eV.", "The remaining notes are on the crystal's structure and ground state.", "The ground state's bands, in r²SCAN+rVV10, touch or overlap only slightly, and that functional can close a real gap."]}, "run_times": {"this_property": ["HSE06 single point with band energies (6 atoms, 120 k-points, bands at 7 k-points): 33 s on 16 vCPUs (AMD EPYC).", "HSE06+SOC single point with band energies (6 atoms, 120 k-points, bands at 3 k-points): 4.4 min on 16 vCPUs (AMD EPYC).", "Together these used 79 vCPU-minutes."]}}